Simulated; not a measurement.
{"material": "amorphous SiO₂/largely crystalline HfO₂ with an oxide layer of 75% Ag and 25% Mo", "family": "dipole layers between amorphous silica and largely crystalline hafnia", "design": {"dopant": "Mo", "codopant": "Ag", "share": 75}, "added_cations_1e14_per_cm2": {"Ag": 5.44, "Mo": 1.81}, "method": "Learned potentials made this structure. NEP89 quenched the two films, and PET-MAD relaxed them, and then, with every mass set to 25 u, melted the middle of the stack at 5000 K, held it at 3200 K for 4.5 ps, cooled it to 1400 K in 9 ps and then to 100 K, and relaxed it. r²SCAN at 500 eV (PAW, Γ point, dipole correction) then relaxed it for up to 12 steps, towards 0.12 eV/Å. Atoms tagged 0 stayed where the potentials put them, and those tagged 2 moved as one body. The undoped stacks' and crystalline oxides' values were calculated beforehand in the DFT code, with the same PAW files. A threshold shift is the vacuum step of a blank, which is the same stack with a layer of HfO₂, less this stack's.", "check_against_measurements": "This method missed its check: for six elements, differences between mean shifts were 0.32 V off, where 0.25 was allowed and predicting no change gives 0.44. That supports a large change's direction, and not its size. The other quantities are unchecked. No measured shift was compared for Ag. No measured shift was compared for Mo.", "limits": "There is no silicon channel, gate metal or fixed charge, and the layer was put at the interface by hand. The potentials have no explicit long-range electrostatics. PET-MAD's energies favour large dipoles more than r²SCAN's do, so it probably exaggerates differences between layers. The slab's free faces can set its gap. The melt's height is fixed by an assumed volume for each oxide, which the added thickness mostly repeats.", "note": "This is one small glass. Its step scatters from glass to glass by 0.6 to 1.2 V, depending on the layer, so only the mean of many is a prediction. A state's shares are as the DFT code divides it among the atoms, and another division would give other shares.", "zero_of_the_shifts": "The blank only adds HfO₂ to HfO₂, which should shift nothing, yet its vacuum step lies 0.26 ± 0.05 V from that of the stack with no layer, for an unknown cause. So the zero of these shifts is unsure by about that much, and those from the blank were mostly more negative than the measured ones.", "threshold_shift_of_all_cells_V": {"mean": -0.892, "standard_error": 0.084, "cells": 124, "mean_from_the_stack_with_no_layer": -0.617}, "r2SCAN": {"vacuum_step_hafnia_less_silica_eV": -0.682, "slab_gap_eV": 1.983, "highest_filled_state_shares": {"Si": 0.0, "O": 0.52, "Hf": 0.03, "Ag": 0.45, "Mo": 0.0}, "lowest_empty_state_shares": {"Si": 0.0, "O": 0.36, "Hf": 0.05, "Ag": 0.04, "Mo": 0.54}, "threshold_shift_V": -0.862, "largest_force_left_eV_per_angstrom": 0.112, "dopants": {"Ag": {"effective_coordination_number": 3.51, "oxygen_bond_angstrom": 2.394, "share_of_its_oxygens_on_Si": 0.36, "share_of_its_oxygens_on_Hf": 0.59}, "Mo": {"effective_coordination_number": 4.09, "oxygen_bond_angstrom": 1.8, "share_of_its_oxygens_on_Si": 0.0, "share_of_its_oxygens_on_Hf": 0.78}}, "Si_O_Si_bridges": 47, "oxygens_on_one_Si": 3, "O_O_bonds": 0}, "structure_from_the_learned_potentials": {"cell_angstrom": [10.5, 10.5, 29.0], "elements": "Si O Si Si Si O O O O Si O O Si O O O O O Si O O Si O O Si Si O Si O Si O O O O Si O O Si O Si O O O Si Si O Si Si Si O Si O O O Si O O O O O O O O Si O O O O O Si O O Hf O Hf O O O O O O Hf O O O Hf Hf O Hf O O Hf Hf Hf O O Hf O Hf O O Hf Hf Hf O Hf O O O Hf O O Hf Hf Hf O O O O O O Hf O O Hf O O O O O O O O O O Hf O O Hf Hf O O O O O Ag Mo Ag O O Ag Ag O O O O Ag Mo O Ag O", "tags": "00001001110001000001110011011001110110111000011011000011100110111100100022121212221221212222211121112112212222112212212112211122222111111211111111111111111111111", "positions_angstrom": [[8.664, 9.329, 6.17], [10.185, 8.838, 6.109], [7.684, 6.596, 6.023], [7.259, 2.282, 8.449], [7.945, 8.722, 11.508], [2.057, 10.131, 6.091], [5.978, 1.662, 7.655], [2.875, 5.1, 10.895], [4.333, 7.245, 11.863], [2.848, 2.431, 8.978], [9.453, 3.037, 5.176], [3.985, 9.291, 7.566], [4.941, 5.082, 6.196], [10.005, 0.039, 9.094], [10.035, 4.465, 7.425], [1.264, 8.725, 8.155], [8.048, 9.364, 7.69], [1.68, 3.224, 8.222], [7.469, 8.053, 8.49], [3.93, 9.687, 12.68], [3.592, 7.291, 9.402], [2.444, 9.984, 13.333], [6.226, 5.941, 5.68], [8.746, 0.332, 5.56], [5.332, 4.372, 9.086], [3.955, 6.262, 10.629], [8.416, 2.32, 7.334], [9.177, 0.703, 10.316], [4.28, 3.146, 9.192], [5.539, 1.998, 6.11], [4.389, 0.881, 5.839], [1.185, 6.779, 11.482], [10.447, 8.576, 10.64], [7.911, 1.579, 9.753], [3.386, 0.126, 6.88], [2.341, 2.257, 10.504], [0.464, 4.836, 9.875], [2.026, 5.938, 6.044], [8.331, 10.292, 11.345], [4.881, 8.761, 11.778], [6.808, 3.732, 8.992], [6.88, 1.986, 5.187], [7.811, 8.13, 5.422], [4.512, 8.522, 8.868], [0.859, 4.606, 8.339], [10.356, 1.434, 11.217], [1.487, 1.095, 11.191], [1.22, 8.806, 6.533], [1.272, 5.21, 11.244], [5.3, 5.395, 10.321], [9.922, 4.499, 5.796], [8.8, 5.603, 5.401], [1.813, 5.718, 7.645], [5.887, 7.891, 8.349], [0.242, 7.872, 12.246], [0.761, 4.404, 12.528], [6.452, 8.792, 12.21], [4.932, 5.23, 7.8], [3.539, 5.602, 5.578], [1.81, 10.288, 10.279], [2.02, 0.967, 12.719], [0.9, 5.006, 5.28], [4.832, 9.405, 10.238], [0.662, 9.415, 9.502], [7.818, 8.036, 10.048], [9.014, 7.994, 12.454], [4.967, 3.49, 5.886], [1.839, 7.519, 5.791], [1.208, 9.104, 12.819], [8.409, 1.913, 5.763], [7.998, 6.759, 7.638], [3.024, 1.074, 8.124], [6.192, 5.207, 22.298], [7.304, 3.458, 22.007], [4.624, 10.46, 19.618], [10.025, 10.455, 21.81], [0.222, 10.372, 17.954], [7.634, 1.708, 23.821], [8.632, 2.59, 19.023], [4.826, 1.705, 23.773], [10.024, 3.45, 21.806], [3.528, 10.455, 23.396], [0.726, 8.693, 20.113], [2.056, 10.454, 22.004], [7.305, 10.46, 22.008], [9.156, 9.107, 18.011], [0.94, 1.704, 22.287], [0.754, 1.681, 20.176], [0.942, 8.705, 22.289], [2.384, 8.706, 23.819], [2.383, 1.707, 23.813], [8.78, 3.455, 23.394], [0.942, 5.204, 22.288], [10.315, 3.451, 19.545], [6.571, 1.85, 13.31], [0.881, 3.324, 17.906], [6.193, 8.709, 22.296], [2.658, 10.011, 14.916], [4.497, 7.312, 19.83], [8.601, 7.88, 19.415], [4.776, 10.458, 21.814], [3.855, 0.367, 16.317], [10.29, 6.858, 19.708], [8.779, 10.457, 23.396], [7.636, 5.206, 23.824], [8.812, 6.123, 17.089], [10.078, 1.706, 23.766], [4.826, 5.206, 23.772], [2.054, 6.955, 22.006], [6.19, 1.708, 22.297], [3.424, 2.195, 16.179], [0.895, 3.21, 15.126], [3.528, 6.954, 23.398], [3.526, 3.455, 23.397], [7.078, 1.791, 18.252], [10.023, 6.954, 21.806], [4.826, 8.704, 23.769], [3.293, 8.903, 19.963], [2.383, 5.205, 23.818], [7.224, 2.152, 16.144], [5.941, 1.7, 20.091], [8.782, 6.955, 23.397], [7.636, 8.711, 23.823], [0.879, 5.187, 20.23], [1.543, 10.442, 19.422], [5.215, 5.292, 19.96], [4.775, 6.955, 21.813], [10.078, 5.203, 23.763], [4.775, 3.455, 21.814], [2.055, 3.457, 22.001], [10.078, 8.7, 23.765], [6.804, 5.627, 17.204], [0.264, 7.028, 13.742], [1.872, 5.575, 15.776], [3.404, 4.351, 18.324], [2.25, 3.763, 16.584], [5.681, 10.399, 15.215], [7.304, 6.958, 22.013], [4.421, 3.26, 19.754], [0.469, 5.166, 14.427], [2.898, 10.158, 17.891], [9.272, 5.23, 18.818], [3.335, 1.508, 19.774], [5.341, 0.445, 17.808], [8.603, 0.255, 14.499], [10.298, 1.811, 13.77], [5.109, 5.125, 17.466], [0.188, 1.476, 16.487], [4.466, 6.913, 17.809], [9.312, 5.193, 15.498], [5.9, 1.105, 11.317], [9.398, 8.508, 14.804], [5.864, 8.69, 20.056], [10.5, 7.332, 17.682], [5.695, 3.394, 18.144], [8.184, 8.022, 16.58], [2.155, 7.574, 16.962], [7.031, 1.021, 14.775], [4.474, 4.76, 15.932], [6.102, 8.688, 17.224], [7.834, 0.008, 17.995]]}, "structure_after_r2SCAN": {"cell_angstrom": [10.5, 10.5, 29.0], "elements": "Si O Si Si Si O O O O Si O O Si O O O O O Si O O Si O O Si Si O Si O Si O O O O Si O O Si O Si O O O Si Si O Si Si Si O Si O O O Si O O O O O O O O Si O O O O O Si O O Hf O Hf O O O O O O Hf O O O Hf Hf O Hf O O Hf Hf Hf O O Hf O Hf O O Hf Hf Hf O Hf O O O Hf O O Hf Hf Hf O O O O O O Hf O O Hf O O O O O O O O O O Hf O O Hf Hf O O O O O Ag Mo Ag O O Ag Ag O O O O Ag Mo O Ag O", "tags": "00001001110001000001110011011001110110111000011011000011100110111100100022121212221221212222211121112112212222112212212112211122222111111211111111111111111111111", "positions_angstrom": [[8.664, 9.329, 6.17], [10.185, 8.838, 6.109], [7.684, 6.596, 6.023], [7.259, 2.282, 8.449], [7.887, 8.737, 11.52], [2.057, 10.131, 6.091], [5.978, 1.662, 7.655], [2.878, 5.08, 10.868], [4.327, 7.229, 11.85], [2.842, 2.424, 8.988], [9.453, 3.037, 5.176], [3.985, 9.291, 7.566], [4.941, 5.082, 6.196], [9.964, -0.022, 9.112], [10.035, 4.465, 7.425], [1.264, 8.725, 8.155], [8.048, 9.364, 7.69], [1.68, 3.224, 8.222], [7.469, 8.053, 8.49], [3.811, 9.633, 12.668], [3.594, 7.281, 9.388], [2.323, 9.913, 13.323], [6.226, 5.941, 5.68], [8.746, 0.332, 5.56], [5.328, 4.366, 9.085], [3.952, 6.25, 10.617], [8.416, 2.32, 7.334], [9.155, 0.691, 10.316], [4.275, 3.141, 9.193], [5.539, 1.998, 6.11], [4.389, 0.881, 5.839], [1.219, 6.752, 11.532], [10.412, 8.449, 10.599], [7.88, 1.546, 9.745], [3.386, 0.126, 6.88], [2.338, 2.211, 10.509], [0.461, 4.856, 9.869], [2.026, 5.938, 6.044], [8.332, 10.292, 11.376], [4.821, 8.763, 11.779], [6.81, 3.732, 8.985], [6.88, 1.986, 5.187], [7.811, 8.13, 5.422], [4.512, 8.522, 8.868], [0.859, 4.606, 8.339], [10.322, 1.458, 11.182], [1.439, 1.083, 11.202], [1.22, 8.806, 6.533], [1.281, 5.188, 11.248], [5.305, 5.392, 10.316], [9.922, 4.499, 5.796], [8.8, 5.603, 5.401], [1.813, 5.718, 7.645], [5.887, 7.891, 8.349], [0.169, 7.791, 12.245], [0.768, 4.341, 12.497], [6.393, 8.839, 12.22], [4.932, 5.23, 7.8], [3.539, 5.602, 5.578], [1.744, 10.249, 10.317], [1.918, 0.914, 12.744], [0.9, 5.006, 5.28], [4.797, 9.408, 10.239], [0.626, 9.359, 9.518], [7.766, 8.069, 10.055], [8.943, 7.962, 12.435], [4.967, 3.49, 5.886], [1.839, 7.519, 5.791], [1.064, 9.057, 12.828], [8.409, 1.913, 5.763], [7.998, 6.759, 7.638], [3.024, 1.074, 8.124], [5.875, 4.968, 22.314], [6.987, 3.218, 22.023], [4.351, 10.222, 19.649], [9.708, 10.216, 21.826], [-0.016, 10.096, 17.955], [7.317, 1.469, 23.837], [8.343, 2.384, 19.08], [4.508, 1.466, 23.789], [9.707, 3.211, 21.821], [3.211, 10.216, 23.412], [0.428, 8.448, 20.134], [1.738, 10.215, 22.02], [6.988, 10.221, 22.024], [8.876, 8.87, 17.987], [0.623, 1.466, 22.302], [0.465, 1.442, 20.171], [0.625, 8.466, 22.305], [2.066, 8.467, 23.835], [2.066, 1.468, 23.828], [8.463, 3.216, 23.41], [0.625, 4.964, 22.303], [10.053, 3.227, 19.549], [6.416, 1.814, 13.363], [0.609, 3.146, 17.891], [5.876, 8.47, 22.312], [2.5, 9.858, 14.909], [4.18, 7.084, 19.857], [8.289, 7.668, 19.396], [4.459, 10.219, 21.829], [3.637, 0.198, 16.367], [9.965, 6.628, 19.714], [8.462, 10.218, 23.412], [7.319, 4.967, 23.839], [8.571, 5.886, 17.038], [9.76, 1.467, 23.782], [4.509, 4.967, 23.788], [1.737, 6.716, 22.021], [5.872, 1.469, 22.312], [3.161, 2.007, 16.262], [0.721, 3.06, 15.093], [3.211, 6.715, 23.413], [3.209, 3.216, 23.412], [6.822, 1.575, 18.279], [9.706, 6.715, 21.822], [4.509, 8.466, 23.785], [2.986, 8.682, 19.979], [2.066, 4.966, 23.834], [7.007, 2.031, 16.189], [5.655, 1.446, 20.111], [8.465, 6.716, 23.413], [7.319, 8.472, 23.839], [0.57, 4.96, 20.248], [1.283, 10.187, 19.445], [4.944, 5.062, 19.958], [4.458, 6.716, 21.828], [9.761, 4.964, 23.778], [4.458, 3.216, 21.83], [1.738, 3.218, 22.017], [9.761, 8.461, 23.781], [6.562, 5.365, 17.192], [0.136, 6.902, 13.712], [1.627, 5.441, 15.8], [3.121, 4.138, 18.373], [2.024, 3.624, 16.606], [5.446, 10.325, 15.194], [6.987, 6.72, 22.029], [4.121, 3.018, 19.77], [0.305, 5.015, 14.398], [2.638, 9.921, 17.883], [9.002, 4.999, 18.783], [3.046, 1.264, 19.783], [5.108, 0.193, 17.843], [8.373, 0.105, 14.512], [10.135, 1.521, 13.914], [4.879, 4.913, 17.537], [0.021, 1.275, 16.58], [4.256, 6.686, 17.848], [9.103, 5.024, 15.416], [5.912, 1.095, 11.339], [9.223, 8.298, 14.822], [5.55, 8.453, 20.081], [10.21, 7.109, 17.688], [5.412, 3.155, 18.18], [7.915, 7.78, 16.539], [1.801, 7.606, 16.724], [6.825, 0.921, 14.805], [4.188, 4.546, 16.018], [5.833, 8.493, 17.154], [7.623, -0.166, 17.896]]}, "run_times": ["melt and quench of 2 cells with the learned potential PET-MAD, 64 runs (161 atoms): 1,907 to 6,423 s each on 4 vCPUs (AMD EPYC, Intel Xeon).", "r²SCAN relaxation, 124 runs (161 atoms): 119 to 1,151 s each on 16 vCPUs (AMD EPYC, Intel Xeon).", "HSE06 single point, 4 runs (161 atoms): 482 to 932 s each on 16 vCPUs (AMD EPYC, Intel Xeon)."]}